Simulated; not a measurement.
{"molecule": "RuBr(CO)3", "what": "How bromotricarbonylruthenium ionises, takes up an electron and breaks into ions, in the gas", "formula": "C3BrO3Ru", "ligands": {"CO": "carbonyl"}, "about": "Each species is calculated as one molecule in vacuum, in its lowest form found. Molecules are chosen to fill series, and some have never been made.", "series": ["The ions of MBr(CO)3, in the gas", "The ions of Ru(CO)3X, in the gas", "The ions of RuBrₙ(CO)3, in the gas", "The ions of RuBr(CO)ₙ, in the gas", "Ions by the loss of Br from MBr(CO)3, in the gas", "Ions by the loss of X from Ru(CO)3X, in the gas", "Ions by the loss of Br from RuBr(CO)ₙ, in the gas", "Ions by the loss of CO from MBr(CO)3, in the gas", "Ions by the loss of CO from Ru(CO)3X, in the gas", "Ions by the loss of CO from RuBrₙ(CO)3, in the gas", "Ions by the loss of CO from RuBr(CO)ₙ, in the gas"], "method": {"program": "PySCF 2.15.1, with density fitting. Our own code converges most of its orbitals, by direct minimisation, moves the atoms, and does some of its sums in a faster order.", "structures": "Relaxed in ωB97X-D3(BJ) and def2-TZVP (def2-SVP on C and H past 12 atoms), with core potentials beyond Kr, and with diffuse s and p functions for an anion. Differences of its forces gave the harmonic vibrations. Hirshfeld's charges and spins rest on spherical, spin-restricted Hartree–Fock atoms in their ground configurations, with fractional fillings.", "search": "A neutral's shapes, conformers and spins were searched with the learned potential OrbMol-v2, and then with DFT. Each ion was relaxed in its likely spins, first in def2-SVP, from the neutral's structure, from forms that the potential proposed and, with up to 8 atoms, from stretched and bent ones. It's the lowest form that any start reached, even if its bonds changed. Other isomers weren't searched for, and may lie lower.", "energies": "Differences of single points on those structures, with all electrons and scalar relativity (X2C), in x2c-TZVPPall with diffuse s, p and d functions (on H, x2c-TZVPall with a diffuse s). Each electronic state is the lowest found in ωB97X-D3(BJ), and the other methods start from it. Open shells are unrestricted, and so is a singlet where that was found to lower it. The main method is ωB97M-V, whose VV10 term is added after convergence, and B2GP-PLYP is a double hybrid. Each species has the spin that is lowest in ωB97M-V, unless all three other functionals put another lower. PBE0, and r²SCAN more so, tend to spread a hole or an extra electron too widely, which makes such ions too stable. An anion counts only if it holds its electron, in ωB97M-V and at its own structure, since the energy of one that doesn't depends on the basis.", "CCSD(T)": "On BHandHLYP's determinant of the same state, in x2c-QZVPPall with diffuse s to f functions (on H, x2c-TZVPPall with diffuse s and p). The empty orbitals are cut to the natural ones with fillings over about 10⁻⁴, and MP2 adds the rest. The valence is correlated, with the outer core of groups 1 to 12 and the filled d shell of groups 13 and 14. It isn't extrapolated to a complete basis.", "shared_terms": "Every method's value includes the same spin–orbit shift, from two-component X2C with Boettger's screening, in a split-valence basis, with 30% exact and 70% non-collinear Slater exchange, whose spin part is scaled where a transition metal's spin would otherwise change. In tests that scaling itself lowered a state by up to 0.14 eV (2% of an ionisation energy), and which states had it isn't recorded. The shift can also miss much of a degenerate level's lowering, which matters most in small radicals of heavy metals. Adiabatic values and thresholds are for 0 K, with the same unscaled zero-point energies. Vertical ones have none. An affinity is positive where the anion lies below the neutral.", "neutrals_whose_search_was_refined_in_PBE0-D3(BJ)_in_dft": ["Ru(CO)3", "CO"]}, "checks_against_measurements": ["On 24 measured vertical ionisation energies of transition metals' compounds (d⁰ and d¹⁰ halides and oxides, metallocenes and two carbonyls), ωB97M-V is off by a mean of 0.22 eV (2.3%), which passes the limit of 5% that was set beforehand, as do its trends. It had no case like this one, so this counts as unchecked.", "On 23 measured adiabatic ionisation energies of transition metals' compounds (small oxides, carbonyls, Cp compounds and three monofluorides), ωB97M-V is off by a mean of 0.22 eV (2.9%), which passes the limit of 5% that was set beforehand, as do its trends. It had no case like this one, so this counts as unchecked.", "On 36 measured adiabatic electron affinities of transition metals' compounds (mostly oxides and carbonyls, with only two halides), ωB97M-V is off by a mean of 0.20 eV (9.8%), which passes the limit of 12% that was set beforehand, as do its trends. It had no case like this one, so this counts as unchecked.", "On 14 measured vertical detachment energies (two thirds of them of metal halides' closed-shell anions), ωB97M-V is off by a mean of 0.13 eV (2.7%), but that is too few to judge. It gave no value for 1 more. Its mean signed error is -2.0%, and its largest is 0.22 eV. Its differences between related molecules are 17% off, and 5 of the 5 that are clearly not zero have the right sign. The other methods' mean errors are PBE0-D3(BJ) 11.1% on 14, r²SCAN-D4 15.0% on 14, B2GP-PLYP-D3(BJ) 5.4% on 14, CCSD(T) 1.2% on 14.", "On 16 measured thresholds of dissociative ionisation (of halomethanes, three hydrides and three carbonyls), ωB97M-V is off by a mean of 0.25 eV (2.1%), which passes the limit of 3% that was set beforehand, as do its trends. It had no case like this one, so this counts as unchecked.", "Vertical affinities and the other thresholds have no check of their own."], "check_of_the_search": "120 of these molecules, of up to 25 atoms, were drawn at random and calculated again from other starts, with twice the search. Of 63 main-group ones, 59 kept their ionisation energies and adiabatic affinity within 0.05 eV (about 0.5% of an ionisation energy), and in 1 a value changed by over 0.2 eV or only one search found the ion. Of 57 with a transition metal, 54 kept their ionisation energies and adiabatic affinity within 0.05 eV (about 0.5% of an ionisation energy), and in none a value changed by over 0.2 eV or only one search found the ion.", "check_in_a_second_code": "Psi4 1.11 repeated ωB97M-V's single points for 56 small molecules drawn at random, from its own first guess and with no search for the electronic state. Of 99 adiabatic ionisation energies and affinities, 88 agree within 0.02 eV (about 0.2% of an ionisation energy, or 1% of an affinity), and 9 differ by over 0.1 eV. In 8 of those Psi4's total energies are the higher, as they would be if it stopped in a higher state. The median difference is 0.3 meV. ", "doubts": ["Some of these results are doubtful; see the notes after them."], "ionisation": {"vertical_ionisation_energy": {"eV": {"ωB97M-V": 8.95, "PBE0-D3(BJ)": 8.92, "r²SCAN-D4": 8.92, "B2GP-PLYP-D3(BJ)": 9.08, "CCSD(T)": 8.95}, "agreement": "They agree on its sign, and span 0.16 eV (2% of ωB97M-V's).", "of_which_eV": {"spin–orbit": -0.07}}, "adiabatic_ionisation_energy": {"eV": {"ωB97M-V": 8.02, "PBE0-D3(BJ)": 7.97, "r²SCAN-D4": 7.88, "B2GP-PLYP-D3(BJ)": 7.95, "CCSD(T)": 7.94}, "agreement": "They agree on its sign, and span 0.14 eV (2% of ωB97M-V's).", "of_which_eV": {"zero-point": 0.03, "spin–orbit": 0.0}}, "the_ion's_relaxation_from_the_neutral's_structure_in_ωB97M-V_eV": -1.03, "the_orbital_that_is_emptied_in_ωB97M-V": {"percent_on": {"Br 4p": 49, "Ru 4d": 38, "O 2p": 6, "C 2p": 6}, "rms_radius_Å": 2.0, "without_that_electron_it_is_a": "triplet"}}, "attachment": {"vertical_electron_affinity": {"eV": {"ωB97M-V": 2.39, "PBE0-D3(BJ)": 2.47, "r²SCAN-D4": 2.58, "B2GP-PLYP-D3(BJ)": 2.93, "CCSD(T)": 2.7}, "agreement": "They agree on its sign, and span 0.54 eV (23% of ωB97M-V's).", "of_which_eV": {"spin–orbit": -0.01}}, "adiabatic_electron_affinity": {"eV": {"ωB97M-V": 2.59, "PBE0-D3(BJ)": 2.8, "r²SCAN-D4": 3.0, "B2GP-PLYP-D3(BJ)": 3.26, "CCSD(T)": 2.97}, "agreement": "They agree on its sign, and span 0.67 eV (26% of ωB97M-V's).", "of_which_eV": {"zero-point": 0.01, "spin–orbit": -0.01}}, "anion's_vertical_detachment_energy": {"eV": {"ωB97M-V": 3.47, "PBE0-D3(BJ)": 3.56, "r²SCAN-D4": 3.65, "B2GP-PLYP-D3(BJ)": 3.98, "CCSD(T)": 3.74}, "agreement": "They agree on its sign, and span 0.51 eV (15% of ωB97M-V's).", "of_which_eV": {"spin–orbit": -0.03}}, "the_ion's_relaxation_from_the_neutral's_structure_in_ωB97M-V_eV": -0.19, "the_extra_electron's_orbital_in_the_relaxed_anion_in_ωB97M-V": {"percent_on": {"Ru 4d": 76, "Ru 5s": 10, "C 2p": 7, "O 2p": 5}, "rms_radius_Å": 1.4, "without_that_electron_it_is_a": "doublet"}}, "breaking": {"a_threshold_is": "The least energy that an electron has to bring, for two parts at rest in their lowest forms. An ion can appear later than that, since no barrier or rate of breaking is calculated, and attachment happens only at the molecule's resonances, which aren't calculated either. A negative threshold means that the step gives out energy. To break a bond into neutrals or an ion pair, an electron usually has to excite the molecule first, which can take several eV more than the energy given. Only the breaks that are listed were calculated, and another, such as one within a ligand or the loss of H2 or HX, may need less.", "breaks": [{"parts": [{"species": "Ru(CO)3", "name": "tricarbonylruthenium", "spins": {"Ru(CO)3": "singlet", "Ru(CO)3⁺": "doublet", "Ru(CO)3⁻": "doublet"}, "in_ωB97M-V_eV": {"adiabatic ionisation energy": 7.16, "adiabatic electron affinity": 1.58}}, {"species": "Br", "name": "bromine atom", "spins": {"Br": "doublet", "Br⁺": "triplet", "Br⁻": "singlet"}, "in_ωB97M-V_eV": {"adiabatic ionisation energy": 11.71, "adiabatic electron affinity": 3.23}}], "thresholds": [{"bond dissociation energy at 0 K": "RuBr(CO)3 → Ru(CO)3 + Br", "eV": {"ωB97M-V": 3.11, "PBE0-D3(BJ)": 3.06, "r²SCAN-D4": 3.03, "B2GP-PLYP-D3(BJ)": 2.8, "CCSD(T)": 2.95}, "agreement": "They agree on its sign, and span 0.31 eV (10% of ωB97M-V's).", "of_which_eV": {"zero-point": -0.03, "spin–orbit": -0.14}}, {"dissociative ionisation": "e⁻ + RuBr(CO)3 → Ru(CO)3⁺ + Br + 2 e⁻", "eV": {"ωB97M-V": 10.27, "PBE0-D3(BJ)": 10.53, "r²SCAN-D4": 10.72, "B2GP-PLYP-D3(BJ)": 10.6, "CCSD(T)": 10.49}, "agreement": "They agree on its sign, and span 0.45 eV (4% of ωB97M-V's).", "of_which_eV": {"zero-point": -0.03, "spin–orbit": -0.15}, "dissociation_energy_of_RuBr(CO)3⁺_into_these_in_ωB97M-V_eV": 2.24}, {"dissociative ionisation": "e⁻ + RuBr(CO)3 → Ru(CO)3 + Br⁺ + 2 e⁻", "eV": {"ωB97M-V": 14.82, "PBE0-D3(BJ)": 14.81, "r²SCAN-D4": 14.84, "B2GP-PLYP-D3(BJ)": 14.47, "CCSD(T)": 14.63}, "agreement": "They agree on its sign, and span 0.37 eV (2% of ωB97M-V's).", "of_which_eV": {"zero-point": -0.03, "spin–orbit": -0.19}, "dissociation_energy_of_RuBr(CO)3⁺_into_these_in_ωB97M-V_eV": 6.8}, {"dissociative attachment": "e⁻ + RuBr(CO)3 → Ru(CO)3⁻ + Br", "eV": {"ωB97M-V": 1.53, "PBE0-D3(BJ)": 1.25, "r²SCAN-D4": 1.03, "B2GP-PLYP-D3(BJ)": 0.81, "CCSD(T)": 1.16}, "agreement": "They agree on its sign, and span 0.72 eV (47% of ωB97M-V's).", "of_which_eV": {"zero-point": -0.07, "spin–orbit": -0.14}, "dissociation_energy_of_RuBr(CO)3⁻_into_these_in_ωB97M-V_eV": 4.12}, {"dissociative attachment": "e⁻ + RuBr(CO)3 → Ru(CO)3 + Br⁻", "eV": {"ωB97M-V": -0.12, "PBE0-D3(BJ)": -0.2, "r²SCAN-D4": -0.3, "B2GP-PLYP-D3(BJ)": -0.43, "CCSD(T)": -0.31}, "agreement": "They agree on its sign, and span 0.31 eV (258% of ωB97M-V's).", "of_which_eV": {"zero-point": -0.03, "spin–orbit": 0.01}, "dissociation_energy_of_RuBr(CO)3⁻_into_these_in_ωB97M-V_eV": 2.47}, {"ion pair": "e⁻ + RuBr(CO)3 → Ru(CO)3⁺ + Br⁻ + e⁻", "eV": {"ωB97M-V": 7.04, "PBE0-D3(BJ)": 7.27, "r²SCAN-D4": 7.39, "B2GP-PLYP-D3(BJ)": 7.36, "CCSD(T)": 7.23}, "agreement": "They agree on its sign, and span 0.35 eV (5% of ωB97M-V's).", "of_which_eV": {"zero-point": -0.03, "spin–orbit": 0.01}}]}, {"parts": [{"species": "RuBr(CO)2", "name": "bromodicarbonylruthenium", "spins": {"RuBr(CO)2": "doublet", "RuBr(CO)2⁺": "singlet", "RuBr(CO)2⁻": "singlet"}, "in_ωB97M-V_eV": {"adiabatic ionisation energy": 8.58, "adiabatic electron affinity": 2.56}}, {"species": "CO", "name": "carbon monoxide", "spins": {"CO": "singlet", "CO⁺": "doublet"}, "in_ωB97M-V_eV": {"adiabatic ionisation energy": 14.21}, "notes": ["No form of CO⁻ was found that holds its electron and lies less than 1 eV above CO, in ωB97X-D3(BJ) and without zero-point energy."]}], "thresholds": [{"bond dissociation energy at 0 K": "RuBr(CO)3 → RuBr(CO)2 + CO", "eV": {"ωB97M-V": 1.22, "PBE0-D3(BJ)": 1.34, "r²SCAN-D4": 1.34, "B2GP-PLYP-D3(BJ)": 1.3, "CCSD(T)": 1.22}, "agreement": "They agree on its sign, and span 0.12 eV (10% of ωB97M-V's).", "of_which_eV": {"zero-point": -0.09, "spin–orbit": 0.0}}, {"dissociative ionisation": "e⁻ + RuBr(CO)3 → RuBr(CO)2⁺ + CO + 2 e⁻", "eV": {"ωB97M-V": 9.8, "PBE0-D3(BJ)": 10.04, "r²SCAN-D4": 10.07, "B2GP-PLYP-D3(BJ)": 10.01, "CCSD(T)": 9.86}, "agreement": "They agree on its sign, and span 0.27 eV (3% of ωB97M-V's).", "of_which_eV": {"zero-point": -0.07, "spin–orbit": 0.0}, "dissociation_energy_of_RuBr(CO)3⁺_into_these_in_ωB97M-V_eV": 1.77}, {"dissociative ionisation": "e⁻ + RuBr(CO)3 → RuBr(CO)2 + CO⁺ + 2 e⁻", "eV": {"ωB97M-V": 15.43, "PBE0-D3(BJ)": 15.31, "r²SCAN-D4": 15.18, "B2GP-PLYP-D3(BJ)": 15.33, "CCSD(T)": 15.22}, "agreement": "They agree on its sign, and span 0.25 eV (2% of ωB97M-V's).", "of_which_eV": {"zero-point": -0.08, "spin–orbit": 0.0}, "dissociation_energy_of_RuBr(CO)3⁺_into_these_in_ωB97M-V_eV": 7.41}, {"dissociative attachment": "e⁻ + RuBr(CO)3 → RuBr(CO)2⁻ + CO", "eV": {"ωB97M-V": -1.34, "PBE0-D3(BJ)": -1.3, "r²SCAN-D4": -1.39, "B2GP-PLYP-D3(BJ)": -1.86, "CCSD(T)": -1.74}, "agreement": "They agree on its sign, and span 0.56 eV (42% of ωB97M-V's).", "of_which_eV": {"zero-point": -0.09, "spin–orbit": 0.01}, "dissociation_energy_of_RuBr(CO)3⁻_into_these_in_ωB97M-V_eV": 1.24}, {"ion pair": "e⁻ + RuBr(CO)3 → RuBr(CO)2⁻ + CO⁺ + e⁻", "eV": {"ωB97M-V": 12.87, "PBE0-D3(BJ)": 12.68, "r²SCAN-D4": 12.45, "B2GP-PLYP-D3(BJ)": 12.17, "CCSD(T)": 12.26}, "agreement": "They agree on its sign, and span 0.70 eV (5% of ωB97M-V's).", "of_which_eV": {"zero-point": -0.08, "spin–orbit": 0.01}}]}], "notes": ["In ωB97M-V the lowest dissociative ionisation here is e⁻ + RuBr(CO)3 → RuBr(CO)2⁺ + CO + 2 e⁻, at 9.80 eV. It's the lowest in the other methods too.", "In ωB97M-V the lowest dissociative attachment here is e⁻ + RuBr(CO)3 → RuBr(CO)2⁻ + CO, at -1.34 eV. It's the lowest in the other methods too."]}, "structures": [{"species": "RuBr(CO)3", "spin": "doublet", "⟨S²⟩_in_ωB97M-V": 0.75, "spins_relaxed": ["doublet", "quartet"], "starts_relaxed": {"by the learned potential": 22, "by DFT": 13}, "in_ωB97X-D3(BJ)": {"parts": [{"part": "Ru", "count": 1, "Hirshfeld_charge_e": 0.3, "Hirshfeld_spin": 0.98}, {"part": "Br", "count": 1, "distances_Å": {"Ru–Br": 2.479}, "Hirshfeld_charge_e": -0.32, "Hirshfeld_spin": 0.0}, {"part": "CO", "count": 2, "distances_Å": {"Ru–C": 1.972}, "Hirshfeld_charge_e": 0.04, "Hirshfeld_spin": 0.01}, {"part": "CO", "count": 1, "distances_Å": {"Ru–C": 1.883}, "Hirshfeld_charge_e": -0.07, "Hirshfeld_spin": 0.0}], "angles_degrees": {"Br–Ru–C": [87, 180], "C–Ru–C": [93, 174]}, "zero_point_energy_eV": 0.706, "harmonic_wavenumbers_cm⁻¹": "47 74 80 82 96 251 341 344 414 421 451 478 553 586 601 2130 2184 2255", "atoms_Å": "Ru 0.000 0.000 0.000; Br -1.202 0.273 -2.151; C 1.351 -1.032 -0.998; O 2.112 -1.618 -1.590; C -1.445 1.056 0.828; O -2.282 1.663 1.280; C 0.911 -0.209 1.635; O 1.461 -0.335 2.625"}}, {"species": "RuBr(CO)3⁺", "spin": "singlet", "spins_relaxed": ["singlet", "triplet"], "starts_relaxed": {"by the learned potential": 38, "by DFT": 12}, "in_ωB97X-D3(BJ)": {"parts": [{"part": "Ru", "count": 1, "Hirshfeld_charge_e": 0.54}, {"part": "Br", "count": 1, "distances_Å": {"Ru–Br": 2.322}, "Hirshfeld_charge_e": -0.04}, {"part": "CO", "count": 1, "distances_Å": {"Ru–C": 1.975}, "Hirshfeld_charge_e": 0.16}, {"part": "CO", "count": 2, "distances_Å": {"Ru–C": 1.868}, "Hirshfeld_charge_e": 0.17}], "angles_degrees": {"Br–Ru–C": [102, 162], "C–Ru–C": [90, 91]}, "zero_point_energy_eV": 0.735, "harmonic_wavenumbers_cm⁻¹": "46 59 96 97 113 303 398 398 406 418 473 491 565 569 634 2245 2253 2297", "atoms_Å": "Ru 0.000 0.000 0.000; Br 2.212 0.685 0.179; C -1.952 0.028 -0.300; O -3.059 0.065 -0.475; C 0.153 -1.573 -0.995; O 0.292 -2.521 -1.581; C -0.228 -1.008 1.556; O -0.316 -1.618 2.495"}}, {"species": "RuBr(CO)3⁻", "spin": "singlet", "spins_relaxed": ["singlet", "triplet"], "starts_relaxed": {"by the learned potential": 22, "by DFT": 8}, "in_ωB97X-D3(BJ)": {"parts": [{"part": "Ru", "count": 1, "Hirshfeld_charge_e": 0.08}, {"part": "Br", "count": 1, "distances_Å": {"Ru–Br": 2.53}, "Hirshfeld_charge_e": -0.45}, {"part": "CO", "count": 2, "distances_Å": {"Ru–C": 1.899}, "Hirshfeld_charge_e": -0.2}, {"part": "CO", "count": 1, "distances_Å": {"Ru–C": 1.825}, "Hirshfeld_charge_e": -0.23}], "angles_degrees": {"Br–Ru–C": [94, 170], "C–Ru–C": [89, 143]}, "zero_point_energy_eV": 0.698, "harmonic_wavenumbers_cm⁻¹": "48 72 74 82 98 216 356 422 431 479 506 518 565 644 659 1982 2000 2102", "atoms_Å": "Ru 0.000 0.000 0.000; Br -0.964 0.750 -2.216; C 1.003 -1.417 -0.769; O 1.477 -2.397 -1.144; C -1.585 0.389 0.970; O -2.564 0.423 1.575; C 0.874 -0.264 1.580; O 1.445 -0.402 2.579"}}], "notes_on_the_results": {"doubts": ["ωB97M-V is 0.61 eV from CCSD(T) for e⁻ + RuBr(CO)3 → RuBr(CO)2⁻ + CO⁺ + e⁻ (and over 0.35 eV for the adiabatic electron affinity and 2 more thresholds), so the main value is unsure."]}, "run_times": ["search over shapes, conformers and spins, with the learned potential OrbMol-v2, 2 runs (6 to 8 atoms): 19 to 22 s each on 4 vCPUs (AMD EPYC).", "ωB97X-D3(BJ) relaxations of a neutral species, with its vibrations, and its single points in four functionals and with spin–orbit coupling, and its ions at that structure, its Hartree–Fock orbitals and its dipole in small fields, in PySCF, 3 runs (6 to 8 atoms): 839 to 4,404 s each on 8 vCPUs (AMD EPYC).", "CCSD(T) in a quadruple-zeta basis, in PySCF, 6 runs (8 atoms): 765 to 4,525 s each on 32 vCPUs (AMD EPYC).", "search over the ions' shapes, conformers and spins, with the learned potential OrbMol-v2, 3 runs (6 to 8 atoms): 23 to 45 s each on 4 vCPUs (AMD EPYC, Intel Xeon).", "ωB97X-D3(BJ) relaxations of a cation, with its vibrations, and its single points in four functionals and with spin–orbit coupling, in PySCF, 3 runs (6 to 8 atoms): 746 to 1,846 s each on 8 vCPUs (AMD EPYC).", "ωB97X-D3(BJ) relaxations of an anion, with its vibrations, and its single points in four functionals and with spin–orbit coupling, in PySCF, 3 runs (6 to 8 atoms): 928 to 2,922 s each on 8 vCPUs (AMD EPYC, Intel Xeon).", "CCSD(T) in a quadruple-zeta basis, in PySCF, 12 runs (6 to 7 atoms): 275 to 4,611 s each on 16 vCPUs (AMD EPYC, Intel Xeon).", "ωB97X-D3(BJ) relaxations of a neutral species, with its vibrations, and its single points in four functionals and with spin–orbit coupling, and its ions at that structure, its Hartree–Fock orbitals and its dipole in small fields, in PySCF, 2 runs (1 to 2 atoms): 18 to 21 s each on 4 vCPUs (AMD EPYC).", "CCSD(T) in a quadruple-zeta basis, in PySCF, 5 runs (1 to 2 atoms): 7 to 16 s each on 4 vCPUs (AMD EPYC).", "ωB97X-D3(BJ) relaxations of a cation, with its vibrations, and its single points in four functionals and with spin–orbit coupling, in PySCF, 2 runs (1 to 2 atoms): 17 to 26 s each on 4 vCPUs (AMD EPYC).", "ωB97X-D3(BJ) relaxations of an anion, with its vibrations, and its single points in four functionals and with spin–orbit coupling, in PySCF (1 atoms): 22 s on 4 vCPUs (AMD EPYC).", "ωB97X-D3(BJ) relaxations of an anion, in PySCF (2 atoms): 14 s on 4 vCPUs (AMD EPYC)."]}